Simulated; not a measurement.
{"formula": "Na2CdPt2O6", "space_group": "C2/m", "property": "effective masses", "method": {"name": "r²SCAN without spin–orbit coupling or phonons, as the bare bands' conductivity masses, averaged over each edge's carriers at 300 K", "program": "The DFT code and BoltzTraP2 26.3.1", "known_error": "We have no test on the edges of a gap that may lie between d levels, whose masses depend strongly on the functional."}, "notes": ["A carrier's mass is the harmonic mean over directions.", "The distance to the next band is the least at one k-point, among the states within 0.1 eV of the edge.", "Coordinates of k are in the reciprocal axes of the conventional cell.", "The remaining notes are on the crystal's structure and ground state.", "The gap of an oxide of Zn, Cd, In or tetravalent Sn in r²SCAN is often half the real one."], "caution": "Some of these results are doubtful; see the notes after them.", "values": {"electron_mass_mₑ": 1.7, "electron_masses_by_direction_mₑ": {"along b": 1.3, "at 15° from a": 1.5, "at 15° from the normal to the ab plane": 3.1}, "electron_density_of_states_mass_mₑ": 2.8, "effective_density_of_conduction_states_at_300_K_per_cm3": 1.2e+20, "conduction_bottom_at": "near k = (0.71, 0, −0.35)", "distance_to_the_next_conduction_band_eV": 0.38, "hole_mass_mₑ": 2.6, "hole_masses_by_direction_mₑ": {"at 2° from a": 1.8, "along b": 2.0, "at 2° from the normal to the ab plane": 8.0}, "hole_density_of_states_mass_mₑ": 3.0, "effective_density_of_valence_states_at_300_K_per_cm3": 1.3e+20, "valence_top_at": "zone-boundary point k = (0, 1, 0)", "distance_to_the_next_valence_band_eV": 0.31}, "structure": {"cell": {"a": 5.41, "b": 9.636, "c": 5.653, "beta": 108.54}, "sites": [["Na", "4g", 0, 0.1625, 0], ["Cd", "2c", 0, 0, 0.5], ["Pt", "4h", 0, 0.335, 0.5], ["O", "4i", 0.2925, 0, 0.2987], ["O", "8j", 0.2417, 0.1843, 0.6991]], "relaxed_in": "r²SCAN", "starting_structure": "a calculated one from the Alexandria database"}, "ground_state": {"method": "r²SCAN", "program": "dft", "energy_above_hull_meV_per_atom": 36, "magnetic_order": "none"}, "notes_on_the_results": {"notes": ["The gap of these bands, 1.88 eV, is well under HSE06's with spin–orbit coupling, 3.15, so their edges may be other states than the real ones, or have other shapes."]}, "run_times": {"this_property": ["r²SCAN single point with band energies, 5 runs (11 atoms, 80 k-points): from 3 s (bands at 159 k-points) to 16 s (bands at 320 k-points) on 16 vCPUs, summing to 43 s.", "r²SCAN single point with band energies (11 atoms, 80 k-points, bands at 1 k-point): 8 s on 4 vCPUs (AMD EPYC).", "BoltzTraP2, band interpolation and Boltzmann transport (11 atoms, 5 bands, 540 irreducible k-points): 9 s on 4 vCPUs (Intel Xeon).", "Together these used 13 vCPU-minutes."]}}